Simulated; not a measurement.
{"formula": "SrV2O(PO4)2", "space_group": "Pnma", "property": "surface energy and band edges", "of": {"face": "(0 0 1)", "termination": "O, with O at 0.35 Å and VO2P at 1.38 Å beneath it as cut"}, "method": {"name": "r²SCAN+U (U = 1 eV on V) on a slab, with HSE06 for the band edges that are marked so", "program": "dft", "known_error": "Magnets with a gap are untested, and on ten faces of other crystals ionisation energies were on average 0.8 eV too low in r²SCAN and 0.4 eV off in HSE06, and up to 1.7 and 1.1 too low. No slab in those tests had a U."}, "notes": ["The slab was started in the crystal's magnetic order, and no other was tried at the face.", "The band edges are the crystal's own, and leave out the face's states in the gap.", "The moments are sizes, for each element's outermost atoms, however deep those lie. Each is within a sphere whose radius is about 0.4 of its atom's shortest bond, so a change in that bond at the face changes the value by that alone.", "The cut isn't flat, but goes round some atoms.", "The cut breaks 6.4 V–O (1.88 to 2.10 Å) and 4.3 Sr–O (2.59 to 2.61 Å) bonds per nm², for the two new faces together.", "The slab is bare and stoichiometric. A learned potential (PET-OMat) chose its cut and starting positions, from which r²SCAN+U relaxed it, with its middle held. A reconstruction may have been missed.", "The remaining notes are on the crystal's structure and ground state.", "In our tests on oxides, the gap in r²SCAN with a U missed measured ones by 0.5 eV on average, and was about as often too wide as too narrow.", "r²SCAN+U can choose the wrong magnetic order, or give one to a crystal that really has none."], "caution": "Some of these results are doubtful; see the notes after them.", "structure": {"cell": {"a": 14.227, "b": 6.569, "c": 7.538}, "sites": [["Sr", "4c", 0.2189, 0.25, 0.1227], ["V", "4a", 0, 0, 0], ["V", "4c", 0.1169, 0.25, 0.6551], ["P", "4c", 0.3099, 0.25, 0.6111], ["P", "4c", 0.4386, 0.25, 0.1461], ["O", "4c", 0.0126, 0.25, 0.4975], ["O", "4c", 0.0551, 0.25, 0.8759], ["O", "4c", 0.2339, 0.25, 0.4656], ["O", "4c", 0.2508, 0.25, 0.7822], ["O", "4c", 0.4902, 0.25, 0.3283], ["O", "8d", 0.1262, 0.5638, 0.6393], ["O", "8d", 0.1264, 0.5611, 0.1014]], "relaxed_in": "r²SCAN+U (U = 1 eV on V)", "starting_structure": "a measured one from the Crystallography Open Database", "slab": {"atoms": 168, "thickness_A": 22.6, "surface_cell": {"a": 6.57, "b": 14.23, "gamma": 90.0}}}, "values": {"surface_energy_J_per_m2": 0.96, "ionisation_energy_eV": 6.02, "electron_affinity_eV": 5.1, "ionisation_energy_hse06_eV": 6.95, "electron_affinity_hse06_eV": 4.53, "gap_at_face_eV": 0.81, "filled_surface_states_above_valence_top_eV": 0.11, "tensile_surface_stress_averaged_over_directions_N_per_m": 0.6, "outer_atoms_move_out_from_slab_middle_A": {"O": 0.11}, "moment_within_spheres_of_topmost_atoms_μB": {"V": 1.52}, "their_moment_within_spheres_in_the_crystal_μB": {"V": 1.5}}, "ground_state": {"method": "r²SCAN+U", "program": "dft", "energy_above_hull_meV_per_atom": 0, "magnetic_order": "ferromagnetic", "kind_of_order_is_decided_in_this_method": false}, "notes_on_the_results": {"notes": ["Those differ slightly, which adds to the error of any difference between the runs, and can by itself fail a check.", "In HSE06 the crystal and the slab may have their open shells in different states, so its band edges are less sure.", "In the slab's middle, the orbitals that have a U started from the crystal's own filling. Near its faces they went on from a thinner slab's, which had started from that too. The free atoms were slightly shaken. Some or all of the outer V ions ended in another filling than the crystal's. The outer ions' other fillings weren't searched, and one may lie lower.", "The remaining notes are on the crystal's structure and ground state.", "The magnetic order is undecided, since the lowest states are too close to rank with confidence."]}, "run_times": {"this_property": ["The learned potential PET-OMat, first guess at the structure, which DFT may not use (56 atoms): 19 s on 4 vCPUs (AMD EPYC).", "The learned potential PET-OMat, screening and relaxations of candidate slabs, 5 runs: from 14 s (at most 96 atoms) to 31 min (at most 200 atoms, 12 faces) on 16 vCPUs (AMD EPYC), summing to 47 min.", "r²SCAN+U relaxation in a fixed cell, 8 runs (spin-polarised): from 4.1 min (56 atoms, 50 k-points, 7 steps) to 24 min (112 atoms, 8 k-points, cell with vacuum, 13 steps) on 16 vCPUs, summing to 1.7 h.", "r²SCAN+U single point, 12 runs (spin-polarised): from 46 s (56 atoms, 60 k-points) to 7.2 min (168 atoms, 10 k-points, cell with vacuum) on 16 vCPUs, summing to 35 min.", "r²SCAN+U single point, 3 runs (168 atoms, spin-polarised, cell with vacuum): from 18 min (10 k-points) to 90 min (36 k-points) on 32 vCPUs, summing to 2.2 h.", "r²SCAN+U single point with band energies, 4 runs (spin-polarised): from 20 s (56 atoms, 18 k-points, bands at 1 k-point) to 16 min (168 atoms, 10 k-points, bands at 17 k-points, cell with vacuum) on 16 vCPUs, summing to 32 min.", "HSE06 single point (56 atoms, 18 k-points, spin-polarised): 92 s on 32 vCPUs (AMD EPYC).", "HSE06 single point, with its SCF unconverged (112 atoms, 6 k-points, spin-polarised, cell with vacuum): 36 min on 32 vCPUs (Intel Xeon).", "HSE06 single point (112 atoms, 6 k-points, spin-polarised, cell with vacuum): 6.2 h on 32 vCPUs (Intel Xeon).", "r²SCAN+U single point, with its SCF unconverged, 2 runs (112 atoms, spin-polarised, cell with vacuum): 2.9 h (20 k-points) and 5.4 h (72 k-points) on 32 vCPUs.", "r²SCAN+U single point, out of memory, 2 runs (112 atoms, spin-polarised, cell with vacuum): 8 s (20 k-points) and 63 s (72 k-points) on 32 vCPUs.", "r²SCAN+U single point, 2 runs (112 atoms, spin-polarised, cell with vacuum): 92 min (20 k-points) and 2.0 h (72 k-points) on 32 vCPUs.", "HSE06 single point, unfinished (56 atoms, 9 k-points, spin-polarised, cell with vacuum): 20 h on 16 vCPUs (Intel Xeon).", "Together these used 1046 vCPU-hours.", "These runs were for 5 cuts of its faces together."]}}